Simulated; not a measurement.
{"formula": "TiNiPb", "space_group": "F-43m", "property": "band gap", "method": {"name": "HSE06, without phonons or spin–orbit coupling, but for the values that name the coupling", "program": "dft", "known_error": "In our tests on eight compounds of Cr, Fe, Co or Ni without moments, HSE06's gap was always wider than the measured one, by 0.5 to 2.3 eV, about as much as it lay above plain r²SCAN's."}, "notes": ["HSE06's band edges were sought on its k-mesh, at points where the ground state's bands lie at or near their edges, and where its own levels pointed to a narrower gap. So a place that symmetry doesn't fix is usually taken from those bands, and is only rough.", "The change that spin–orbit coupling makes to the gap is from HSE06 made self-consistent with it.", "Coordinates of k are in the reciprocal axes of the conventional cell."], "structure": {"cell": {"a": 6.001}, "sites": [["Ti", "4a", 0, 0, 0], ["Ni", "4c", 0.25, 0.25, 0.25], ["Pb", "4b", 0.5, 0.5, 0.5]], "relaxed_in": "r²SCAN", "starting_structure": "a calculated one from the Alexandria database"}, "values": {"band_gap_eV": 0.44, "gap_type": "indirect", "valence_top_at": "Γ", "conduction_bottom_at": "X", "least_direct_gap_eV": 1.49, "least_direct_gap_at": "near k = (0.26, 0.15, 0)", "band_gap_with_spin_orbit_eV": 0.44, "least_direct_gap_with_spin_orbit_eV": 1.21}, "ground_state": {"method": "r²SCAN", "program": "dft", "energy_above_hull_meV_per_atom": 0, "band_gap_eV": 0.41, "band_gap_with_spin_orbit_eV": 0.41, "magnetic_order": "none"}, "run_times": {"this_property": ["HSE06 single point with band energies, 2 runs (3 atoms): 4 s (4×4×4 k-mesh, bands at 1 k-point) and 16 s (7×7×7 k-mesh, bands at 2 k-points) on 16 vCPUs.", "HSE06+SOC single point with band energies (3 atoms, 4×4×4 k-mesh, bands at 1 k-point): 19 s on 16 vCPUs (Intel Xeon).", "Together these used 10 vCPU-minutes."]}}